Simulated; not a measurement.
{"subject": "Diffusion of one Cu adatom on W(110) with Zn in a quarter of its top layer", "series": ["Adatoms on W(110) with Zn in a quarter of its top layer, in which the adatom changes", "Cu adatoms on W(110), with a solute in a quarter of its top layer, in which the solute changes"], "substrate": "The cell has W₆₀Zn₄ and one adatom, in 10.95 × 10.95 Å at 109°, and is 22.2 Å high. It was cut from the bcc crystal (a = 3.162 Å in r²SCAN+rVV10), with close-packed rows along x, and its lowest 32 atoms are held. The added element's arrangement is a chosen model, p(2×2), and wasn't compared with others, such as mixed, clustered or misfitted ones. The clean slab was relaxed in each semilocal method, also from one random shake, which found nothing lower by over 0.02 eV. No other reconstruction was tried, whatever the real face does.", "method": {"r²SCAN+rVV10": "Plane-wave PAW in the DFT code, with a cutoff of 450 eV (the middle of a smooth one), 3 × 3 k-points centred on Γ, Gaussian smearing of 0.15 eV extrapolated to zero, and a dipole correction. Sites and saddles were run without spin, unless a test of each found a lower magnetic state. Each site and saddle is converged to 0.03 eV/Å on DFT's own forces, and each saddle's DFT curvature along its path is negative or nearly zero, unless a doubt says otherwise. Forces had an SCF tolerance of 1e-6 eV an atom, which is looser than the default. Each energy had the default, and the program's search for lower electronic states.", "PBEsol": "Converged in the same way at its own lattice constant (-0.2%), with a cutoff of 420 eV. Its points began at r²SCAN+rVV10's, and it had no search of its own for other sites or paths.", "RPBE": "Converged in the same way at its own lattice constant (+1.1%), with a cutoff of 420 eV. Its points began at r²SCAN+rVV10's, and it had no search of its own for other sites or paths.", "search": "The learned potential PET-MAD-S v1.6.0 and then PET-OMat-S v1.0.0, corrected to this case's 25 r²SCAN+rVV10 points, proposed the structures. From 14 unlike places it found 2 sites and traced 4 paths between sites, and 5 exchanges with one surface atom, of which DFT followed the lowest if it came within about 0.6 eV of the hops. Every energy here is DFT's, but which sites a saddle joins, and the stability of each point in other directions, rest on that corrected potential.", "left_out": "The energies have no zero-point or thermal part, and no spin–orbit coupling. The cell is neutral, and the surface has no defects but those named."}, "known_errors": ["No measurement on a strained, capped, alloyed or partly covered metal was compared. Against 87 measured barriers on flat faces, mostly of metals, r²SCAN+rVV10's median error is 26% (0.08 eV), more often too high than too low, which misses our mark of 20%. Between cases that share an adatom or a substrate and differ by over 0.1 eV, it has the right order in 169 of 186 pairs, with a mean error of 47% of the mean difference. The measurements have errors too, and those of different laboratories sometimes differ severalfold. On the 67 that all three have, the median errors are 25% in r²SCAN+rVV10, 26% in PBEsol and 19% in RPBE.", "Against 26 measured adsorption energies of metal atoms, nearly all on metals, r²SCAN+rVV10's median error is 26% (0.53 eV; always guessing the measured median gives 15%), and it binds too strongly in 21. That misses our mark of 10%.", "A harder search from other starts, begun on another potential, was made for 24 random cases of this sort. It changed none of 31 barriers by over 0.03 eV, and 2 more had a value in only one of the searches. Rearranged structures are only met by chance, and it met one over 0.1 eV below the usual search's lowest in 1 of those cases. In one its lowest site was 1.6 eV (20%) higher.", "In 15 random cases on flat metals, two more layers with a finer k-mesh and more vacuum changed barriers by a mean of 0.01 eV (2% of their mean size) and at most 0.03 eV, and adsorption energies by a mean of 0.04 eV (1% or less of their mean size) and at most 0.14 eV. In 1 case the larger cell gave no barrier. In one more the two cells' lowest sites were unlike structures, 2.8 eV apart.", "In 11 random cases on flat metals, a wider cell changed barriers by a mean of 0.01 eV (3% of their mean size) and at most 0.07 eV, and adsorption energies by a mean of 0.04 eV (1% of their mean size) and at most 0.11 eV. In one more the two cells' lowest sites were unlike structures, 1.1 eV apart."], "meanings": "An adsorption energy is from the clean slab and the free atom, and is negative where the atom binds. A barrier for hopping is the highest saddle on the lowest route that was found from the adatom's lowest site to a copy of it, less that site's energy. A structure counts as rearranged, and not as a site, if an atom of the slab has left its place, or if the adatom lies over 2 Å below where it would touch the slab from above (by covalent radii). In an exchange the adatom takes a surface atom's place, and that atom becomes the adatom. Its barrier also counts from the lowest site.", "energies_eV": {"barrier for hopping, in the easiest direction": {"r²SCAN+rVV10": 0.466, "PBEsol": 0.5, "RPBE": 0.48}, "barrier for exchange with a surface atom": {"r²SCAN+rVV10": 0.687, "PBEsol": 0.67, "RPBE": 0.652}, "adsorption energy": {"r²SCAN+rVV10": -3.865, "PBEsol": -3.852, "RPBE": -3.043}}, "agreement_between_methods": ["The barrier for hopping spans 0.034 eV among these 3 methods, or 7% of their mean size.", "The adsorption energy spans 0.822 eV among these 3 methods, or 23% of their mean size.", "Of the easiest hop and exchange, the easiest hop is lower in r²SCAN+rVV10, PBEsol and RPBE.", "They agree on the sign of each energy that more than one of them gives."], "rates_per_second": {"about": "At 25, 100, 250 and 400 °C, for crossing one copy of that saddle from the site that its barrier counts from, by transition-state theory with no tunnelling or recrossing. The prefactors haven't been checked against measurements, and an error of 0.1 eV in a barrier changes a rate 49-fold at 25 °C and 5.6-fold at 400 °C.", "hopping, in the easiest direction": {"prefactor": "6.2e12, 7.8e12, 1.1e13, 1.4e13 (assumed to be kT/h, so these rates may be tenfold off or more)", "r²SCAN+rVV10": "8.2e4, 4.0e6, 3.5e8, 4.6e9", "PBEsol": "2.2e4, 1.4e6, 1.7e8, 2.5e9", "RPBE": "4.8e4, 2.6e6, 2.6e8, 3.6e9", "fastest_over_slowest": "3.8, 2.9, 2.1, 1.8"}, "exchange with a surface atom": {"prefactor": "6.2e12, 7.8e12, 1.1e13, 1.4e13 (assumed to be kT/h, so these rates may be tenfold off or more)", "r²SCAN+rVV10": "1.5e1, 4.1e3, 2.6e6, 1.0e8", "PBEsol": "2.9e1, 6.9e3, 3.8e6, 1.4e8", "RPBE": "5.9e1, 1.2e4, 5.7e6, 1.8e8", "fastest_over_slowest": "3.9, 3, 2.2, 1.8"}}, "routes_in_r²SCAN+rVV10": {"barrier for hopping, in the easiest direction": "Routes of this height span the whole plane. On the corrected potential one of them has 2 moves, of 2.7 and 2.8 Å, and advances by (1.8, -5.2) Å.", "barrier for exchange with a surface atom": "On the corrected potential the Zn atom that is pushed out ends 2.8 Å from where the adatom was."}, "sites_and_saddles_in_r²SCAN+rVV10": {"lowest site": {"place": "a long bridge (the lattice's own site)", "nearest_neighbours_A": "1 Zn at 2.35, 1 W at 2.48, 2 W at 2.76", "height_over_the_clean_slab's_outermost_atom_A": 1.46, "most_displaced_atom_of_the_slab": "Zn, by 0.30 Å", "adatom's_Bader_charge_e": -0.24, "adatom's_Hirshfeld_moment_muB": 0.0, "change_in_the_work_function_eV": -0.14, "atoms_around_the_adatom_A": "Cu 0.00 0.00 0.00; Zn -1.04 -1.47 -1.52; W 1.02 1.45 -1.73; W 1.80 -1.22 -1.70; W -1.75 1.29 -1.70; W 0.06 0.08 -3.84"}, "saddle of the hop": {"energy_over_the_lowest_site_eV": 0.466, "place": "a short bridge", "nearest_neighbours_A": "1 Zn at 2.34, 1 W at 2.41", "height_over_the_clean_slab's_outermost_atom_A": 1.66, "most_displaced_atom_of_the_slab": "Zn, by 0.19 Å", "adatom's_Bader_charge_e": -0.15, "adatom's_Hirshfeld_moment_muB": 0.0, "change_in_the_work_function_eV": -0.18, "adatom's_rough_share_of_the_motion_along_the_path": 0.96, "atoms_around_the_adatom_A": "Cu 0.00 0.00 0.00; Zn -0.51 1.41 -1.79; W 0.44 -1.36 -1.93; W 2.25 1.28 -1.91; W -2.27 -1.28 -1.90; W 3.19 -1.30 -1.92; W -3.23 1.29 -1.93"}, "saddle of the exchange": {"energy_over_the_lowest_site_eV": 0.687, "nearest_neighbours_A": "1 Zn at 2.25, 1 W at 2.53, 2 W at 2.57", "height_over_the_clean_slab's_outermost_atom_A": 0.98, "most_displaced_atom_of_the_slab": "Zn, by 1.59 Å, with its neighbours 1 Cu at 2.25, 1 W at 2.57, 2 W at 2.68 Å", "adatom's_Bader_charge_e": -0.38, "adatom's_Hirshfeld_moment_muB": 0.0, "change_in_the_work_function_eV": 0.02, "adatom's_rough_share_of_the_motion_along_the_path": 0.51, "atoms_around_the_adatom_A": "Cu 0.00 0.00 0.00; Zn 1.30 1.84 0.13; W -1.27 -1.79 -1.26; W -2.05 0.90 -1.25; W 1.53 -1.63 -1.25; W -0.28 -0.39 -3.34; W -0.27 3.52 -1.24; W 3.41 0.92 -1.24; W 2.42 -0.34 -3.36; W -1.13 2.17 -3.36"}, "end of the exchange": {"nearest_neighbours_A": "1 Zn at 2.32, 1 W at 2.54, 2 W at 2.62, 1 W at 2.79, 2 W at 2.89, 1 W at 2.94, 1 W at 3.01, 1 W at 3.02", "height_over_the_clean_slab's_outermost_atom_A": -0.28, "most_displaced_atom_of_the_slab": "Zn, by 1.94 Å, with its neighbours 1 Cu at 2.32, 1 W at 2.60, 2 W at 2.81 Å", "place": "in the place of the atom that it pushed out", "adatom's_Bader_charge_e": -0.41, "adatom's_Hirshfeld_moment_muB": 0.0, "change_in_the_work_function_eV": -0.16, "atoms_around_the_adatom_A": "Cu 0.00 0.00 0.00; Zn 0.89 1.26 1.73; W -0.79 -1.12 -2.14; W 1.07 -2.39 0.01; W -2.61 0.21 0.01; W 1.07 1.52 -2.08; W 2.88 0.23 0.04; W -0.75 2.79 0.04; W -1.69 -2.40 0.00; W 1.92 -1.05 -2.07; W -1.63 1.46 -2.08; W 2.02 2.86 0.03"}, "other site 1": {"energy_over_the_lowest_site_eV": 0.004, "place": "a long bridge (the lattice's own site)", "nearest_neighbours_A": "2 W at 2.51, 1 Zn at 2.73, 1 W at 2.76", "height_over_the_clean_slab's_outermost_atom_A": 1.52, "most_displaced_atom_of_the_slab": "W, by 0.16 Å", "adatom's_Bader_charge_e": -0.26, "adatom's_Hirshfeld_moment_muB": 0.0, "change_in_the_work_function_eV": -0.14, "atoms_around_the_adatom_A": "Cu 0.00 0.00 0.00; W -0.93 -1.47 -1.80; W 1.08 1.37 -1.80; Zn 1.87 -1.32 -1.49; W -1.74 1.23 -1.77; W 0.13 -0.09 -3.88; Zn 0.09 3.88 -1.50; Zn -3.63 -1.38 -1.50"}}, "clean_surface": {"work_function_eV": {"r²SCAN+rVV10": 4.83, "PBEsol": 4.78, "RPBE": 4.55}, "top_layer's_d_band_centre_from_the_Fermi_level_eV": {"r²SCAN+rVV10": {"W": 0.06, "Zn": -6.69}}}, "free_atom": {"moment_muB": {"r²SCAN+rVV10": 1.0, "PBEsol": 1.0, "RPBE": 1.0}}, "run_times": ["r²SCAN+rVV10 relaxation of a bulk metal in the DFT code (1 atoms): 9 s on 8 vCPUs (AMD EPYC).", "r²SCAN+rVV10 relaxation of a clean slab (64 atoms): 457 s on 16 vCPUs (AMD EPYC).", "search for sites and paths on the learned potential PET-MAD-S v1.6.0 (65 atoms): 314 s on 8 vCPUs (AMD EPYC).", "r²SCAN+rVV10 single points that steer the search in the DFT code, 4 runs (65 atoms): 131 to 345 s each on 16 vCPUs (AMD EPYC, AMD EPYC 9755, Intel Xeon).", "search for sites and paths on the learned potential PET-OMat-S v1.0.0, corrected to the DFT points so far, 3 runs (65 atoms): 177 to 250 s each on 8 vCPUs (AMD EPYC, Intel Xeon).", "r²SCAN+rVV10 points that settle a minimum, and its search for lower states, in the DFT code, 3 runs (65 atoms): 667 to 993 s each on 16 vCPUs (AMD EPYC 9755, Intel Xeon, Intel Xeon 6975P-C).", "r²SCAN+rVV10 points that settle a saddle, and its search for lower states, in the DFT code, 2 runs (65 atoms): 1,047 to 1,193 s each on 16 vCPUs (AMD EPYC, Intel Xeon).", "r²SCAN+rVV10 single point of a clean slab, with the search for lower states, in the DFT code (64 atoms): 412 s on 16 vCPUs (AMD EPYC).", "r²SCAN+rVV10 states of a free atom in the DFT code (1 atoms): 31 s on 8 vCPUs (AMD EPYC).", "r²SCAN+rVV10 single points for the adatom's vibrations in the DFT code, 2 runs (65 atoms): 242 to 317 s each on 16 vCPUs (AMD EPYC).", "PBEsol relaxation of a bulk metal in the DFT code (1 atoms): 8 s on 8 vCPUs (AMD EPYC).", "PBEsol relaxation of a clean slab, 2 runs (64 atoms): 33 to 266 s each on 16 vCPUs (AMD EPYC).", "PBEsol single point of a clean slab, with the search for lower states, in the DFT code (64 atoms): 463 s on 16 vCPUs (Intel Xeon).", "PBEsol states of a free atom in the DFT code (1 atoms): 11 s on 8 vCPUs (AMD EPYC).", "PBEsol points that settle a minimum, and its search for lower states, in the DFT code, 2 runs (65 atoms): 275 to 417 s each on 16 vCPUs (Intel Xeon).", "PBEsol points that settle a saddle, and its search for lower states, in the DFT code, 2 runs (65 atoms): 409 to 619 s each on 16 vCPUs (AMD EPYC 9755, Intel Xeon).", "RPBE relaxation of a bulk metal in the DFT code (1 atoms): 7 s on 8 vCPUs (AMD EPYC).", "RPBE relaxation of a clean slab, 2 runs (64 atoms): 71 to 287 s each on 16 vCPUs (Intel Xeon).", "RPBE single point of a clean slab, with the search for lower states, in the DFT code (64 atoms): 691 s on 16 vCPUs (Intel Xeon).", "RPBE states of a free atom in the DFT code (1 atoms): 11 s on 8 vCPUs (AMD EPYC).", "RPBE points that settle a minimum, and its search for lower states, in the DFT code, 2 runs (65 atoms): 287 to 365 s each on 16 vCPUs (Intel Xeon, Intel Xeon 6975P-C).", "RPBE points that settle a saddle, and its search for lower states, in the DFT code, 2 runs (65 atoms): 467 to 586 s each on 16 vCPUs (Intel Xeon, Intel Xeon 6975P-C)."]}